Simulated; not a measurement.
{"formula": "Ba3BiTe2O9", "space_group": "P-3m1", "property": "electric field gradients and quadrupole couplings", "method": {"name": "r²SCAN", "program": "dft", "known_error": "In our tests on 74 crystals, 83 quadrupole couplings of various elements lay typically 10% from the measured ones, and within 25% four times in five, though small ones can be far off."}, "notes": ["The gradients are for atoms at rest. Vzz is the tensor's principal value of largest size. A coupling is the size of eQVzz/h, for the isotope's tabulated quadrupole moment Q (Stone, IAEA, INDC(NDS)-0833, 2021, and for Bi arXiv:2503.19488). A site's number counts its element's sites in the structure's order. The gradients are calculated with harder PAW data than usual, which can change the gradients at elements other than Bi by about a tenth.", "Spin–orbit coupling is left out, which can move the gradients at and beside Bi and Te. In our tests it moved some heavy elements' by next to nothing, and Bi's in Bi₂Se₃ by over half."], "caution": "Some of these results are doubtful; see the notes after them.", "structure": {"cell": {"a": 6.127, "c": 7.498}, "sites": [["Ba", "1a", 0, 0, 0], ["Ba", "2d", "1/3", "2/3", 0.322], ["Bi", "1b", 0, 0, 0.5], ["Te", "2d", "1/3", "2/3", 0.8323], ["O", "3e", 0.5, 0, 0], ["O", "6i", 0.1773, 0.8227, 0.6768]], "relaxed_in": "r²SCAN", "starting_structure": "a calculated one from the Alexandria database"}, "values": {"sites": {"Ba1": {"Vzz_1e21_V_per_m2": 2.91, "asymmetry": 0.0, "isotope": "137Ba", "quadrupole_coupling_size_MHz": 16.6, "highest_NQR_line_MHz": 8.31}, "Ba2": {"Vzz_1e21_V_per_m2": -1.33, "asymmetry": 0.0, "isotope": "137Ba", "quadrupole_coupling_size_MHz": 7.61, "highest_NQR_line_MHz": 3.81}, "Bi": {"Vzz_1e21_V_per_m2": 10.2, "asymmetry": 0.0, "Vzz_axis": "along c", "isotope": "209Bi", "quadrupole_coupling_size_MHz": 104, "highest_NQR_line_MHz": 17.4}, "Te": {"Vzz_1e21_V_per_m2": -5.12, "asymmetry": 0.0}, "O1": {"Vzz_1e21_V_per_m2": 10.6, "asymmetry": 0.01, "isotope": "17O", "quadrupole_coupling_size_MHz": 6.55, "highest_NQR_line_MHz": 1.97}, "O2": {"Vzz_1e21_V_per_m2": 9.38, "asymmetry": 0.01, "isotope": "17O", "quadrupole_coupling_size_MHz": 5.81, "highest_NQR_line_MHz": 1.74}}}, "ground_state": {"method": "r²SCAN", "program": "dft", "energy_above_hull_meV_per_atom": 133, "magnetic_order": "none"}, "notes_on_the_results": {"notes": ["By Löwdin's projections, Bi's p orbital along the axis of Vzz holds 0.53 electrons, and the two across it 0.56 each on average. These counts move charge from anions to cations, so they compare only between sites with like neighbours, and to about 0.03 electron. In our tests an imbalance of under 0.2 electron followed the gradient poorly.", "At Ba1, Ba2, Te, O1 and O2, a coarser mesh of k-points may change the gradient by up to a quarter, or by 0.04 × 10²¹ V/m² where it is small.", "The remaining notes are on the crystal's structure and ground state.", "Spin–orbit coupling takes the ground state's density of states at the Fermi level from 0.10 to 0.14 per eV per atom."]}, "run_times": {"this_property": ["r²SCAN single point with electric field gradients, 2 runs (15 atoms, 800 eV cutoff): 14 s (448 k-points) and 23 s (972 k-points) on 16 vCPUs (AMD EPYC).", "r²SCAN single point (15 atoms, 448 k-points): 27 s on 16 vCPUs (Intel Xeon).", "Together these used 17 vCPU-minutes."]}}